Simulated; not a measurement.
{"formula": "Na4Ga3Ge3O12(BH4)", "space_group": "P-43n", "property": "phonon spectrum", "method": {"name": "harmonic phonons by finite displacements in r²SCAN", "program": "The DFT code for the forces and phonopy 4.13 for the interpolation, with our own scripts for the force constants and sums", "known_error": "In our tests of r²SCAN on insulators without moments, the highest optical frequency at Γ, without any longitudinal shift, was typically 1.3% from the measured one (91 crystals) and the entropy at 298 K 1.2% (62), with nine in ten within about 6 and 4%, but one soft polar mode was 30% too low."}, "notes": ["The force constants are from frozen waves at 4 distinct wavevectors, on a superlattice that is at least 18 Å across.", "The LO–TO splitting is from Born charges and ε∞ found by perturbation theory with r²SCAN.", "The optical frequencies at Γ are without the shift of the longitudinal modes.", "The sums over the modes are given whether or not the crystal survives to each temperature, and leave out anharmonicity and thermal expansion.", "An instability between the calculated wavevectors could be missed, as could a weak one to a uniform strain.", "The Debye temperature is that of a Debye spectrum with the same mean frequency, and can lie far from the usual one, which rests on the sound waves.", "The dispersion's lines are in the reciprocal axes of the conventional cell, and run from Γ up to the wave that doubles the primitive cell. A point with * is interpolated, which is least sure for the lowest branches, and can make a real mode imaginary. At ζ = 0 the longitudinal modes have their shift for that direction. Only the lowest and the highest modes are listed, and … stands for the rest.", "The remaining notes are on the crystal's structure and ground state.", "The gap in r²SCAN is typically 20 to 30% too narrow, by our tests."], "values": {"has_imaginary_modes": false, "highest_frequency_cm-1": 2392, "optical_frequencies_at_gamma_cm-1": [78, 78, 78, 78, 78, 78, 89, 89, 89, 104, 104, 104, 110, 110, 110, 114, 114, 114, 120, 120, 120, 131, 131, 131, 149, 149, 149, 176, 176, 176, 176, 176, 176, 178, 178, 180, 180, 180, 184, 190, 190, 190, 198, 198, 198, 198, 209, 209, 209, 212, 212, 219, 219, 222, 222, 222, 237, 237, 237, 249, 251, 251, 251, 254, 254, 254, 266, 266, 266, 274, 282, 282, 282, 283, 283, 284, 284, 284, 285, 285, 285, 296, 296, 296, 301, 301, 301, 302, 302, 302, 357, 357, 381, 479, 480, 480, 481, 481, 481, 512, 512, 512, 518, 518, 524, 524, 524, 539, 539, 539, 548, 561, 561, 561, 565, 565, 565, 755, 774, 774, 774, 778, 778, 778, 791, 791, 791, 792, 792, 792, 849, 849, 857, 859, 859, 859, 862, 862, 874, 874, 874, 1145, 1145, 1145, 1146, 1146, 1146, 1295, 1295, 1295, 1295, 2339, 2339, 2389, 2389, 2389, 2390, 2390, 2390], "highest_longitudinal_frequency_at_gamma_cm-1": 2392, "frequencies_at_zone_boundary_cm-1": {"M": [46, 46, 52, 56, 66, 66, 73, 73, 85, 85, 89, 93, 109, 109, 112, 112, 118, 118, 120, 121, 121, 125, 127, 127, 127, 135, 138, 138, 138, 140, 150, 153, 160, 166, 168, 168, 170, 173, 177, 179, 179, 192, 194, 195, 195, 200, 200, 208, 208, 208, 215, 216, 223, 223, 226, 229, 230, 232, 232, 233, 237, 237, 237, 243, 248, 250, 252, 260, 260, 262, 265, 269, 269, 270, 274, 280, 280, 283, 284, 284, 284, 287, 288, 291, 291, 296, 296, 298, 298, 300, 303, 325, 350, 350, 360, 364, 476, 477, 479, 479, 483, 487, 504, 509, 514, 514, 520, 527, 533, 533, 540, 540, 542, 543, 551, 554, 565, 565, 580, 580, 765, 766, 769, 769, 774, 778, 791, 791, 792, 792, 793, 793, 849, 849, 857, 858, 858, 859, 860, 864, 869, 869, 869, 874, 1145, 1145, 1145, 1145, 1146, 1146, 1295, 1295, 1295, 1295, 2339, 2339, 2389, 2389, 2389, 2389, 2392, 2392], "X": [50, 50, 52, 52, 72, 72, 76, 76, 85, 85, 86, 86, 104, 104, 110, 110, 111, 111, 113, 113, 124, 124, 126, 126, 127, 127, 140, 140, 154, 154, 157, 157, 158, 158, 172, 172, 177, 177, 183, 183, 186, 186, 191, 191, 194, 194, 198, 198, 202, 202, 219, 219, 220, 220, 222, 222, 229, 229, 236, 236, 236, 236, 247, 247, 250, 250, 258, 258, 264, 264, 264, 264, 269, 269, 281, 281, 283, 283, 283, 283, 286, 286, 289, 289, 295, 295, 298, 298, 303, 303, 304, 304, 337, 337, 372, 372, 478, 478, 479, 479, 484, 484, 507, 507, 516, 516, 524, 524, 527, 527, 537, 537, 550, 550, 562, 562, 565, 565, 572, 572, 763, 763, 774, 774, 778, 778, 792, 792, 792, 792, 792, 792, 848, 848, 856, 856, 859, 859, 860, 860, 870, 870, 874, 874, 1145, 1145, 1145, 1145, 1146, 1146, 1295, 1295, 1295, 1295, 2339, 2339, 2389, 2389, 2389, 2389, 2391, 2391], "R": [66, 66, 66, 66, 66, 66, 67, 67, 67, 67, 91, 91, 91, 91, 91, 91, 113, 113, 113, 113, 140, 140, 146, 146, 146, 146, 146, 146, 151, 151, 152, 152, 152, 152, 152, 152, 180, 180, 180, 180, 180, 180, 191, 191, 203, 203, 203, 203, 211, 211, 211, 211, 211, 211, 228, 228, 228, 228, 228, 228, 242, 242, 242, 242, 242, 242, 265, 265, 265, 265, 265, 265, 275, 275, 275, 275, 275, 275, 285, 285, 285, 285, 285, 285, 289, 289, 296, 296, 296, 296, 348, 348, 348, 348, 348, 348, 480, 480, 480, 480, 480, 480, 514, 514, 514, 514, 514, 514, 539, 539, 539, 539, 549, 549, 549, 549, 549, 549, 589, 589, 769, 769, 769, 769, 769, 769, 790, 790, 793, 793, 793, 793, 856, 856, 856, 856, 856, 856, 867, 867, 867, 867, 867, 867, 1146, 1146, 1146, 1146, 1146, 1146, 1295, 1295, 1295, 1295, 2339, 2339, 2390, 2390, 2390, 2390, 2390, 2390]}, "dispersion_cm-1": {"(ζ, 0, 0)": {"ζ = 0": [0, 0, 0, 78, 78, 78, 79, 79, 79, 89, 89, 89, 104, 104, 109, 110, 110, 110, 114, 114, 114, 120, 120, 120, 131, 131, 131, 149, 149, 149, 176, 176, 176, "…", 2339, 2339, 2389, 2389, 2390, 2390, 2390, 2392], "ζ = 1/4*": [27, 27, 42, 71, 71, 77, 79, 81, 81, 84, 87, 87, 102, 107, 107, 107, 108, 110, 113, 113, 123, 123, "…", 2339, 2389, 2389, 2389, 2389, 2390, 2392], "ζ = 1/2": [50, 50, 52, 52, 72, 72, 76, 76, 85, 85, 86, 86, 104, 104, 110, 110, 111, 111, 113, 113, 124, 124, 126, 126, 127, 127, 141, 141, 154, 154, "…", 1295, 1295, 1295, 1295, 2339, 2339, 2389, 2389, 2389, 2389, 2391, 2391]}, "(ζ, ζ, 0)": {"ζ = 0": [0, 0, 0, 78, 78, 78, 79, 79, 79, 89, 89, 89, 104, 104, 109, 110, 110, 110, 114, 114, 114, 120, 120, 120, 131, 131, 131, 149, 149, 149, 176, 176, 176, "…", 2339, 2339, 2389, 2389, 2390, 2390, 2390, 2392], "ζ = 1/4*": [24, 37, 62, 64, 68, 71, 77, 78, 82, 85, 86, 95, 98, 103, 108, "…", 2389, 2389, 2389, 2391, 2392], "ζ = 1/2": [46, 46, 52, 56, 66, 66, 73, 73, 85, 85, 89, 93, 109, 109, 112, 112, 118, 118, 120, 121, 121, 125, "…", 2389, 2389, 2389, 2389, 2392, 2392]}, "(ζ, ζ, ζ)": {"ζ = 0": [0, 0, 0, 78, 78, 78, 79, 79, 79, 89, 89, 89, 104, 104, 109, 110, 110, 110, 114, 114, 114, 120, 120, 120, 131, 131, 131, 149, 149, 149, 176, 176, 176, "…", 2339, 2339, 2389, 2389, 2390, 2390, 2390, 2392], "ζ = 1/4*": [36, 36, 61, 61, 69, 76, 76, 76, 81, 81, 81, 97, 97, 107, 107, 112, 114, 114, 116, 116, 116, 122, 122, 126, "…", 1295, 1295, 2339, 2339, 2389, 2389, 2389, 2390, 2390, 2392], "ζ = 1/2": [66, 66, 66, 66, 66, 66, 67, 67, 67, 67, 91, 91, 91, 91, 91, 91, 113, 113, 113, 113, 140, 140, 146, 146, 146, 146, 146, 146, 151, 151, 152, 152, 152, 152, 152, 152, 180, 180, 180, 180, 180, 180, 191, 191, 203, 203, 203, 203, 211, 211, 211, 211, 211, 211, 228, 228, 228, 228, 228, 228, 242, 242, 242, 242, 242, 242, 265, 265, 265, 265, 265, 265, "…", 867, 867, 867, 867, 867, 867, 1146, 1146, 1146, 1146, 1146, 1146, 1295, 1295, 1295, 1295, 2339, 2339, 2390, 2390, 2390, 2390, 2390, 2390]}}, "density_of_states": {"bin_width_cm-1": 200, "percent_of_modes": [29, 30, 15, 7, 7, 4, 2, 0, 0, 0, 0, 5]}, "mean_frequency_cm-1": 510, "mean_frequency_by_element_cm-1": {"Na": 188, "Ga": 254, "Ge": 303, "H": 1274, "B": 565, "O": 473}, "debye_temperature_of_the_mean_frequency_K": 978, "widest_gap_cm-1": 1044, "branch_groups": [{"branches": 96, "range_cm-1": [0, 381], "kinetic_energy_percent": {"O": 33, "Na": 25, "Ga": 15, "Ge": 14}}, {"branches": 6, "range_cm-1": [476, 487], "kinetic_energy_percent": {"O": 88, "Ga": 10}}, {"branches": 18, "range_cm-1": [504, 589], "kinetic_energy_percent": {"O": 76, "Ge": 12, "Ga": 12}}, {"branches": 6, "range_cm-1": [755, 778], "kinetic_energy_percent": {"O": 88, "Ge": 11}}, {"branches": 6, "range_cm-1": [790, 793], "kinetic_energy_percent": {"O": 88, "Ge": 10}}, {"branches": 12, "range_cm-1": [848, 874], "kinetic_energy_percent": {"O": 92}}, {"branches": 6, "range_cm-1": [1145, 1146], "kinetic_energy_percent": {"H": 84, "B": 16}}, {"branches": 4, "range_cm-1": [1295, 1295], "kinetic_energy_percent": {"H": 100}}, {"branches": 2, "range_cm-1": [2339, 2339], "kinetic_energy_percent": {"H": 100}}, {"branches": 6, "range_cm-1": [2389, 2392], "kinetic_energy_percent": {"H": 90}}], "zero_point_energy_meV_per_atom": 94.8, "vibrational_free_energy_meV_per_atom": {"50 K": 95, "100 K": 93, "200 K": 83, "298 K": 67, "600 K": -15, "1000 K": -176}, "vibrational_entropy_J_per_K_mol_atoms": {"50 K": 1.5, "100 K": 5.2, "200 K": 12.9, "298 K": 19.1, "600 K": 32.6, "1000 K": 44.0}, "isochoric_heat_capacity_J_per_K_mol_atoms": {"50 K": 3.1, "100 K": 8.1, "200 K": 13.9, "298 K": 17.1, "600 K": 21.3, "1000 K": 23.2}, "isochoric_specific_heat_at_298_K_J_per_g_K": 0.635, "mean_on_site_force_constant_N_per_m": {"Na": 54, "Ga": 393, "Ge": 611, "H": 138, "B": 510, "O": 279}, "rms_displacement_along_one_axis_at_298_K_Å": {"Na": 0.129, "Ga": 0.092, "Ge": 0.088, "H": 0.229, "B": 0.145, "O": 0.115}, "rms_displacement_along_one_axis_at_0_K_Å": {"Na": 0.068, "Ga": 0.04, "Ge": 0.038, "H": 0.169, "B": 0.083, "O": 0.062}}, "structure": {"cell": {"a": 9.098}, "sites": [["Na", "8e", 0.1676, 0.1676, 0.1676], ["Ga", "6c", 0.25, 0.5, 0], ["Ge", "6d", 0.25, 0, 0.5], ["H", "8e", 0.4224, 0.4224, 0.4224], ["B", "2a", 0, 0, 0], ["O", "24i", 0.0836, 0.362, 0.6452]], "relaxed_in": "r²SCAN", "starting_structure": "a calculated one from the Materials Project"}, "ground_state": {"method": "r²SCAN", "program": "dft", "energy_above_hull_meV_per_atom": 78, "magnetic_order": "none"}, "notes_on_the_results": {"notes": ["The zone's boundary is listed only where a wave doubles the cell. The softest mode there has 32% of its kinetic energy on Ga, 31% on Ge, 24% on O and 13% on Na."]}, "run_times": {"this_property": ["r²SCAN single point (54 atoms, 16 k-points): 37 s on 4 vCPUs (AMD EPYC).", "r²SCAN single point, 65 runs: from 10 s (54 atoms, 16 k-points) to 42 s (108 atoms, 8 k-points) on 16 vCPUs (AMD EPYC), summing to 27 min.", "r²SCAN DFPT permittivity and Born charges with their ground state (54 atoms, 3×3×3 k-mesh, further k-points of its own for the field's response): 35 s on 16 vCPUs (AMD EPYC).", "phonopy, phonon spectrum and thermal properties from given force constants (54 atoms): 6 s on 4 vCPUs (AMD EPYC).", "phonopy, phonon density of states from given force constants (54 atoms): 3 s on 4 vCPUs (AMD EPYC).", "phonopy, phonon dispersion from given force constants (54 atoms): 3 s on 4 vCPUs (AMD EPYC).", "Together these used 7.5 vCPU-hours."]}}